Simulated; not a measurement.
{"formula": "Ba2Mg3In2", "space_group": "C2/m", "property": "plasma frequency and Fermi velocity", "method": {"name": "r²SCAN", "program": "The DFT code and BoltzTraP2 26.3.1", "known_error": "In our tests on 28 metals, its plasma frequencies missed the measured ones by 13% in the median and were mostly too high, most of all in the magnets Fe and FeSn, at 1.7 and 2.6 times the measured."}, "notes": ["BoltzTraP2 interpolated the bands from 2017 irreducible k-points. The sums over the Fermi surface are at 300 K, without spin–orbit coupling. The plasma frequency is Drude's, unscreened. All electrons are taken to have one mean free path λ, which isn't calculated. Correlations that make electrons heavier are left out.", "These are the figures of the magnetic order that is given, and can change much with that order."], "caution": "The crystal's structure or ground state is in some doubt; see the notes after the results.", "structure": {"cell": {"a": 12.84, "b": 4.88, "c": 8.368, "beta": 118.92}, "sites": [["Ba", "4i", 0.3641, 0, 0.2355], ["Mg", "2a", 0, 0, 0], ["Mg", "4i", 0.1386, 0, 0.4247], ["In", "4i", 0.3576, 0, 0.7915]], "relaxed_in": "r²SCAN", "starting_structure": "a calculated one from the Alexandria database"}, "values": {"plasma_frequency_eV": 3.31, "rms_fermi_velocity_1e5_m_per_s": 5.38, "resistivity_times_mean_free_path_1e-16_ohm_m2": 25.8, "lowest_plasma_frequency_eV": 2.28, "highest_plasma_frequency_eV": 3.78, "resistivity_times_mean_free_path_along_best_axis_1e-16_ohm_m2": 20.8, "resistivity_times_mean_free_path_along_worst_axis_1e-16_ohm_m2": 47.9, "spin_polarisation_of_current_percent": 12}, "ground_state": {"method": "r²SCAN", "program": "dft", "energy_above_hull_meV_per_atom": 64, "magnetic_order": "ferromagnetic", "kind_of_order_is_decided_in_this_method": false}, "notes_on_the_results": {"notes": ["The plasma frequency is 3.78 eV at 16° from [101], 3.67 along b and 2.28 at 10° from [10−1], with a root mean square of 3.31.", "The resistivity times λ is 20.8 × 10⁻¹⁶ Ω m² at 11° from [101], 21.1 along b and 47.9 at 16° from [10−1], with a harmonic mean of 25.8.", "The mean plasma frequency is 2.47 eV for the majority spin and 2.20 eV for the minority spin, which add in squares. In these sums the two spins have 0.28 and 0.20 states per eV and atom, with root-mean-square velocities of 5.23 and 5.59 × 10⁵ m/s. With one relaxation time, the current's spin polarisation is 12%, in favour of the majority spin.", "The remaining notes are on the crystal's structure and ground state.", "The magnetic order is undecided, since a rougher run with opposed spins, which are slight within the atomic spheres, ended near or below parallel spins and wasn't followed up. DFT often gives a metal weak moments that the real one lacks, so this one's may not be real."]}, "run_times": {"this_property": ["r²SCAN single point with band energies, 8 runs (7 atoms, 400 k-points, spin-polarised): from 18 s (bands at 270 k-points) to 68 s (bands at 1,008 k-points) on 16 vCPUs, summing to 5.3 min.", "BoltzTraP2, band interpolation and Boltzmann transport, 4 runs (7 atoms): from 6 s (11 bands, 106 irreducible k-points) to 24 s (11 bands, 2,017 irreducible k-points) on 4 vCPUs (AMD EPYC), summing to 46 s.", "Together these used 87 vCPU-minutes."]}}